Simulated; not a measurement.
{"formula": "SrTi(AsO4)2", "space_group": "C2/m", "property": "large polarons", "method": {"name": "r²SCAN, by Fröhlich's model and Feynman's solution of it, from the band masses, the Born charges and the vibrations at Γ", "program": "dft", "known_error": "In our tests on six simple semiconductors and halides, the electrons' coupling lay within 20% of the value that follows from measurements in five (listed by Devreese, arXiv:cond-mat/0004497) and was half of it in CuCl (whose measured phonon we took from memory), and holes, edges of d or f bands and compounds of Pb, Bi or Po weren't tested."}, "notes": ["The remaining notes are on the crystal's structure and ground state.", "The gap in r²SCAN is typically 20 to 30% too narrow, by our tests."], "caution": "Some of these results are doubtful; see the notes after them.", "values": {"electron_frohlich_coupling": null, "electron_polaron_binding_meV": null, "electron_polaron_mass_m_e": null, "hole_frohlich_coupling": null, "hole_polaron_binding_meV": null, "hole_polaron_mass_m_e": null, "mean_longitudinal_polar_phonon_meV": null}, "structure": {"cell": {"a": 8.223, "b": 5.46, "c": 7.42, "beta": 93.28}, "sites": [["Sr", "2a", 0, 0, 0], ["Ti", "2c", 0, 0, 0.5], ["As", "4i", 0.3685, 0, 0.7166], ["O", "4i", 0.2293, 0, 0.5412], ["O", "4i", 0.3012, 0, 0.9222], ["O", "8j", 0.0136, 0.2463, 0.3058]], "relaxed_in": "r²SCAN", "starting_structure": "a calculated one, made by putting other elements into a structure from the Materials Project or the Crystallography Open Database and relaxing it with the learned potential PET-OMat"}, "ground_state": {"method": "r²SCAN", "program": "dft", "energy_above_hull_meV_per_atom": 14, "magnetic_order": "none"}, "notes_on_the_results": {"notes": ["A vibration at Γ is imaginary, at 32i cm⁻¹, so the crystal would distort. That vibration's kinetic energy is 51% Sr and 44% O. The model can't be solved with that vibration. ε∞, which doesn't depend on the vibrations, is 3.56."]}, "run_times": {"this_property": ["r²SCAN DFPT Γ-point phonons, permittivity and Born charges with their ground state (12 atoms, 96 k-points, further k-points of its own for the field's response): 32 s on 16 vCPUs (AMD EPYC).", "r²SCAN single point with band energies, 2 runs (12 atoms, 63 k-points, bands at 105 k-points): 5 to 12 s each on 16 vCPUs.", "r²SCAN single point with band energies, 2 runs (12 atoms, 63 k-points, bands at 10 k-points): 6 to 10 s each on 4 vCPUs (Intel Xeon).", "Together these used 14 vCPU-minutes."]}}